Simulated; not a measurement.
{"formula": "Ag5Al2F12", "space_group": "C2/m", "property": "band gap", "method": {"name": "HSE06, without phonons or spin–orbit coupling", "program": "dft", "known_error": "We have no test on such magnets, and in our tests on 44 magnetic insulators of 3d metals HSE06 missed the measured gap by 0.7 eV on average."}, "notes": ["Whether the gap is direct is judged in the zone of the magnetic cell, which is twice as large as the crystal's primitive cell and folds its bands.", "The remaining notes are on the crystal's structure and ground state.", "r²SCAN can choose the wrong magnetic order, or give one to a crystal that really has none."], "values": {"band_gap_eV": 2.02, "gap_type": "indirect", "least_direct_gap_eV": 2.07, "sizes_of_the_largest_moments_within_atomic_spheres_μB": {"Ag": 0.57}}, "structure": {"cell": {"a": 12.881, "b": 5.748, "c": 7.482, "beta": 108.1}, "sites": [["Ag", "2a", 0, 0, 0], ["Ag", "4i", 0.2907, 0, 0.1135], ["Ag", "4i", 0.2994, 0, 0.6808], ["Al", "4h", 0, 0.2493, 0.5], ["F", "4i", 0.0054, 0, 0.66], ["F", "4i", 0.495, 0, 0.3368], ["F", "8j", 0.132, 0.2405, 0.0616], ["F", "8j", 0.1426, 0.2568, 0.5642]], "relaxed_in": "r²SCAN", "starting_structure": "a calculated one from the Alexandria database"}, "ground_state": {"method": "r²SCAN", "program": "dft", "energy_above_hull_meV_per_atom": 66, "band_gap_eV": 0.66, "magnetic_order": "antiferromagnetic"}, "run_times": {"this_property": ["HSE06 single point with band energies (38 atoms, 18 k-points, bands at 7 k-points, spin-polarised): 1.9 min on 32 vCPUs (AMD EPYC)."]}}